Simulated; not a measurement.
{"step": "Si–Si + H₂ → Si–H + H–Si", "site": "a vacancy of O", "place": "0.3 Å into the Si₀.₇₅Ge₀.₂₅ from interface 1, the upper (001) face of Si₀.₇₅Ge₀.₂₅ under SiO₂", "stack": "HfO₂/SiO₂ on Si₀.₇₅Ge₀.₂₅(001)", "series": ["the reactions of one O vacancy (at O99, a vacancy of O) in a stack of HfO₂/SiO₂ on Si₀.₇₅Ge₀.₂₅(001), by the reagent", "the step Si–Si + H₂ → Si–H + H–Si, at the O vacancy of amorphous SiO₂ in a stack of HfO₂/SiO₂ on Si₀.₇₅Ge₀.₂₅(001), by its depth at interface 1, the upper (001) face of Si₀.₇₅Ge₀.₂₅ under SiO₂", "Si–Si + H₂ → Si–H + H–Si, at the vacancy that O99 leaves in a stack of HfO₂/SiO₂ on Si(001), and in stacks of the same bonding, by the channel's share of Ge"], "model": "The clean cell has 289 atoms and is 10.9 × 10.9 Å in the plane. It repeats 16 Å of Si₀.₇₅Ge₀.₂₅, 6 Å of amorphous SiO₂, 10 Å of amorphous HfO₂ and 6 Å of amorphous SiO₂, with no vacuum. The cell is a periodic stack of 16 Å of Si₀.₇₅Ge₀.₂₅(001), at Si's r²SCAN lattice in the plane, and 10 Å of amorphous HfO₂, of about 9.5 g/cm³, with 6 Å of amorphous SiO₂ between them on each side. The alloy is ordered, and its outermost plane on each face is all Si. The channel's two faces have 24 Si–O and 4 Si–H bonds, and 2 Si–Si between their own atoms. The film has just enough oxygen to close every shell. The learned potentials NEP89 and PET-MAD melted the film and cooled it over about 160 ps, with restraints that kept the faces' chosen bonds, the layers and a small dipole, and kept it from crystallising. It was chosen from several such quenches for a clean gap and a weak field in the channel, in r²SCAN, as HfO₂/SiO₂ on Si(001), whose elements were then changed. r²SCAN made and undid 12 defects in it, to let it settle, and relaxed its atoms and its period. A real interface has many local structures, and this is only one model.", "method": "Plane-wave PAW DFT in our DFT code, with waves that fade out about a cutoff of 510 eV and end at 561, the one k-point (¼, ¼, ¼) and 0.01 eV of Gaussian smearing. A model of springs sketched routes for this step, with its possible partners and the sides from which they meet. A learned potential followed those, and proposed 2 routes. The meta-GGA r²SCAN took a single point at each one's top, and relaxed the ends of each, with all atoms free in a fixed lattice. It ran a climbing-image nudged elastic band of five inner images on 1 of them. The screened hybrid HSE06 then relaxed that route's ends and band again. The values in the double range-separated hybrid HISS are single points on HSE06's structures. The values in r²SCAN+rVV10 and the GGA RPBE are single points on r²SCAN's structures. The periodic images of each stage's fitted dipole are removed by this study's own model of layered dielectrics. Every functional's start, top and end were solved with a search for lower electronic states. This is one step at one site of one model, and another mechanism can be lower. The energies have no vibrations, tunnelling or temperature.", "known_errors": "Against 10 measured activation energies of H₂'s reaction with dangling bonds and of the H's loss, with zero-point terms, HSE06 was 0.35 eV off on average (16% of their size). That missed our marks, but beat predicting no change between like cases. The others' mean misses were: HISS 0.36 eV (17%), r²SCAN 0.39 eV (18%). At the Si and Ge of a channel, its barriers counted from H₂ in the gas were on average 0.33 eV too low (21%), and its energies to free an H atom 0.48 eV too high (18%). Some of the measured barriers count from H₂ dissolved in the oxide, which could move that first error by 0.1 eV (6%) either way. Those are all in Si, SiGe, SiC or SiO₂, and no other material's, passivant's or step's energy was checked. In 162 cases drawn at random, a wider search from another seed found a top over 0.1 eV lower in r²SCAN for 11, by up to 1.05 eV (65% of its barrier). In 124 cases, VASP's r²SCAN barrier on the same structures differed by 0.01 eV on average (0.9%). A site alone was relaxed once from the clean stack's structure, with no search for lower forms. ", "conventions": "The reaction energy is the end's less the start's. Each is this route's own local minimum, with the reactants or the products side by side, and their lowest form can lie well under it. Atoms keep their numbers in the clean stack, but for added ones and the site's own H, which follow those, and z runs across the layers. Each near atom is given in one periodic image, so a bond may cross the cell's edge. An IAO charge is an atom's charge in our DFT code's intrinsic atomic orbitals.", "bonds_in_HSE06": {"broken": ["Si95–Si96", "Hf140–H291", "H290–H291"], "formed": ["Si95–H290", "Si96–H291"]}, "barrier_eV": {"HSE06": 2.41, "HISS": 2.55, "r²SCAN": 2.37, "r²SCAN+rVV10": 2.37, "RPBE": 2.43}, "reverse_barrier_eV": {"HSE06": 1.66, "HISS": 1.86, "r²SCAN": 1.56, "r²SCAN+rVV10": 1.55, "RPBE": 1.47}, "reaction_energy_eV": {"HSE06": 0.75, "HISS": 0.69, "r²SCAN": 0.81, "r²SCAN+rVV10": 0.83, "RPBE": 0.96}, "eV over the neutral site alone and H₂ in the gas": {"start": {"HSE06": -0.2, "HISS": -0.24, "r²SCAN": -0.26, "r²SCAN+rVV10": -0.35, "RPBE": 0.01}, "top": {"HSE06": 2.21, "HISS": 2.31, "r²SCAN": 2.11, "r²SCAN+rVV10": 2.02, "RPBE": 2.43}, "end": {"HSE06": 0.55, "HISS": 0.45, "r²SCAN": 0.55, "r²SCAN+rVV10": 0.48, "RPBE": 0.96}}, "agreement_of_the_functionals": {"spread_of_the_barrier": "0.18 eV, or 7% of HSE06's barrier", "all_give_the_reaction_energy_one_sign": true}, "paths": {"HSE06": {"distance_along_it_angstrom": [0.0, 1.27, 2.67, 3.7, 5.09, 6.71, 8.2], "uncorrected_energy_eV": [0.0, 0.13, 0.23, 0.5, 2.41, 0.91, 0.75], "lengths_angstrom": {"Si95–Si96": [2.5, 2.5, 2.5, 2.53, 2.93, 3.42, 3.47], "Si95–H290": [4.54, 3.79, 3.06, 2.51, 1.82, 1.51, 1.5], "Si96–H291": [4.7, 3.95, 3.13, 2.6, 1.67, 1.49, 1.47], "Hf140–H291": [2.36, 2.89, 3.66, 4.19, 4.77, 4.9, 5.32], "H290–H291": [0.76, 0.75, 0.75, 0.74, 1.13, 2.0, 1.93]}}, "r²SCAN": {"distance_along_it_angstrom": [0.0, 1.31, 2.65, 3.74, 5.12, 6.74, 8.25], "uncorrected_energy_eV": [0.0, 0.15, 0.23, 0.53, 2.37, 0.93, 0.81], "lengths_angstrom": {"Si95–Si96": [2.5, 2.5, 2.5, 2.54, 2.94, 3.39, 3.48], "Si95–H290": [4.52, 3.76, 3.08, 2.5, 1.83, 1.51, 1.49], "Si96–H291": [4.74, 3.96, 3.17, 2.62, 1.68, 1.49, 1.48], "Hf140–H291": [2.34, 2.97, 3.63, 4.2, 4.78, 4.9, 5.31], "H290–H291": [0.76, 0.75, 0.75, 0.74, 1.13, 2.0, 1.93]}}}, "hydrogen's_vibrations_in_r²SCAN": {"moving_atoms_with_all_others_held": ["H290", "H291"], "harmonic_modes_per_cm": {"start": [179, 230, 343, 537, 906, 4202], "top": ["1178i", 664, 840, 1010, 1433, 1784], "end": [429, 681, 794, 1115, 2048, 2203], "H₂ in the gas": [4437]}, "zero_point_energy_to_add_eV": {"barrier": {"H": -0.041, "D": -0.029}, "top_over_H₂_in_the_gas": {"H": 0.08, "D": 0.06}, "reverse_barrier": {"H": -0.095, "D": -0.067}, "reaction_energy": {"H": 0.054, "D": 0.038}}}, "rates": {"about": "Estimates as (kT/h) exp(−barrier/kT), with any zero-point term above, and with no entropy or tunnelling. They are for atoms that already lie as at that end, so the supply of a reactant isn't in them. A barrier under 0.15 eV has none, nor has a path with no top between its ends, or an end that is held or that lies over a dip. The isotope ratio is from the harmonic partition functions of the modes above. An error of 0.1 eV is a factor of 18 at 125 °C, and of 6 at 400 °C.", "forward at 125 °C": {"log10_per_second": {"HSE06": -17.1, "HISS": -18.8, "r²SCAN": -16.6, "r²SCAN+rVV10": -16.6, "RPBE": -17.3}, "spread_in_decades": 2.2, "rate_over_that_with_D_for_every_moving_H": 2.7}, "forward at 400 °C": {"log10_per_second": {"HSE06": -4.6, "HISS": -5.6, "r²SCAN": -4.3, "r²SCAN+rVV10": -4.3, "RPBE": -4.7}, "spread_in_decades": 1.3, "rate_over_that_with_D_for_every_moving_H": 2.2}, "reverse at 125 °C": {"log10_per_second": {"HSE06": -6.9, "HISS": -9.4, "r²SCAN": -5.6, "r²SCAN+rVV10": -5.5, "RPBE": -4.5}, "spread_in_decades": 4.9, "rate_over_that_with_D_for_every_moving_H": 2.6}, "reverse at 400 °C": {"log10_per_second": {"HSE06": 1.4, "HISS": -0.1, "r²SCAN": 2.2, "r²SCAN+rVV10": 2.3, "RPBE": 2.9}, "spread_in_decades": 3.0, "rate_over_that_with_D_for_every_moving_H": 1.9}}, "electrons_in_HSE06": {"gap of Si₀.₇₅Ge₀.₂₅, eV": 0.91, "start": {"iao_charges": {"H290": 0.04, "H291": 0.05, "Si96": 0.57, "Si95": 0.56}}, "top": {"iao_charges": {"H290": 0.04, "H291": -0.12, "Si96": 0.72, "Si95": 0.55}}, "end": {"iao_charges": {"H290": -0.16, "H291": -0.13, "Si96": 0.71, "Si95": 0.7}}}, "ends_in_HSE06": {"start": [{"atom": "H290", "bonds_angstrom": {"H291": 0.758}}, {"atom": "H291", "bonds_angstrom": {"H290": 0.758, "Hf140": 2.358}, "bond_angles_degrees": [83.3]}, {"atom": "Si96", "bonds_angstrom": {"O107": 1.674, "Si88": 2.377, "Ge87": 2.46, "Si95": 2.496}, "bond_angles_degrees": [98.4, 101.8, 106.7, 111.5, 114.9, 121.8]}, {"atom": "Si95", "bonds_angstrom": {"O106": 1.653, "Si84": 2.376, "Si85": 2.405, "Si96": 2.496}, "bond_angles_degrees": [103.3, 103.9, 108.4, 110.7, 111.9, 118.6]}], "end": [{"atom": "H290", "bonds_angstrom": {"Si95": 1.497}}, {"atom": "H291", "bonds_angstrom": {"Si96": 1.473}}, {"atom": "Si96", "bonds_angstrom": {"H291": 1.473, "O107": 1.66, "Si88": 2.402, "Ge87": 2.505}, "bond_angles_degrees": [96.6, 97.4, 108.5, 111.8, 118.1, 126.1]}, {"atom": "Si95", "bonds_angstrom": {"H290": 1.497, "O106": 1.642, "Si84": 2.31, "Si85": 2.354}, "bond_angles_degrees": [91.7, 92.2, 110.2, 110.7, 121.0, 122.9]}]}, "near_atoms_in_HSE06_angstrom": {"start": {"H291": [-1.65, 0.16, 2.47], "H290": [-1.78, -0.54, 2.71], "Si96": [1.2, -0.73, -1.17], "O107": [1.82, -0.52, 0.36], "Ge87": [0.19, 1.14, -2.42], "H104": [-1.52, 2.53, 0.02], "Si95": [-0.71, -2.33, -1.32], "O106": [-1.37, -2.65, 0.16], "Si175": [2.88, -0.88, 1.56], "O201": [-0.1, 1.79, 3.37], "O242": [2.17, -0.62, 3.02], "Si84": [-2.51, -1.39, -2.55], "O169": [-0.78, -2.77, 2.72], "Si88": [2.85, -1.49, -2.69], "Si160": [-1.36, -3.6, 1.46], "Ge79": [-1.15, -0.12, -4.07], "O103": [-4.4, 0.35, 0.04], "O129": [3.28, -2.44, 1.42], "Hf140": [-0.8, 0.47, 4.64], "O100": [4.32, 1.97, -0.12], "O220": [-0.24, -4.73, 1.2], "Si85": [0.2, -4.16, -2.59], "Ge80": [1.53, -2.86, -4.13], "O139": [-0.43, -1.69, 4.93], "O97": [3.02, -4.23, -0.98], "Si282": [-0.4, -3.16, 4.24], "Si91": [4.09, -3.1, -1.56], "Si71": [0.17, -1.49, -5.5], "O173": [-2.62, -0.1, 5.34], "O101": [-3.71, -5.02, -0.24], "Si76": [-3.8, -2.77, -4.04], "O143": [-3.53, -2.57, 5.06], "Si77": [-1.14, 5.33, -3.98], "Si135": [-3.77, -1.15, 5.78]}, "top, those over 0.1 Å from the start": {"H291": [0.0, 0.0, 0.0], "H290": [-0.2, -0.98, -0.53], "Si96": [1.24, -0.43, -1.04], "O107": [2.15, -0.45, 0.34], "Ge87": [0.13, 1.17, -2.53], "Si95": [-0.86, -2.45, -1.38], "O106": [-1.47, -2.8, 0.11], "Si175": [3.05, -0.89, 1.62]}, "end, those over 0.1 Å from the start": {"H291": [0.57, -1.32, -0.13], "H290": [-0.06, -1.66, -1.92], "Si96": [1.51, -0.48, -0.9], "O107": [2.46, -0.02, 0.37], "Ge87": [0.18, 1.04, -2.38], "H104": [-1.6, 2.44, 0.01], "Si95": [-1.09, -2.69, -1.57], "O106": [-1.38, -2.7, 0.05], "Si175": [3.18, -0.7, 1.66], "O242": [2.31, -0.5, 3.05], "Si84": [-2.75, -1.51, -2.67], "O169": [-0.76, -2.68, 2.66], "Ge79": [-1.22, -0.22, -4.02], "O103": [-4.28, 0.31, 0.08], "O129": [3.37, -2.29, 1.42], "O100": [4.47, 1.93, 0.0], "Si85": [0.12, -4.38, -2.67], "Ge80": [1.45, -2.93, -4.07], "O97": [2.95, -4.28, -1.03], "Si282": [-0.37, -3.08, 4.18], "Si71": [0.1, -1.58, -5.48], "Si76": [-3.96, -2.87, -4.16], "Si77": [-1.22, 5.18, -4.06]}}, "run_times": ["r²SCAN relaxation in our DFT code (289 atoms): 197 s on 16 vCPUs (AMD EPYC).", "r²SCAN single point with a search for lower states in our DFT code, 5 runs (288 to 290 atoms): 242 to 673 s each on 32 vCPUs (AMD EPYC, AMD EPYC 9755, Intel Xeon).", "sketches of the reaction's routes from a model of springs: 3 s on 2 vCPUs (AMD EPYC).", "searches for saddles and their ends with a learned potential, and not DFT (290 atoms): 25 s on one shared H100.", "r²SCAN single point in our DFT code, 2 runs (290 atoms): 296 to 696 s each on 16 vCPUs (Intel Xeon).", "r²SCAN relaxation of a reaction's end in our DFT code, 5 runs (288 to 290 atoms): 209 to 608 s each on 16 vCPUs (AMD EPYC, Intel Xeon).", "r²SCAN elastic band in our DFT code (290 atoms): 2,760 s on 32 vCPUs (AMD EPYC 9755).", "HSE06 relaxation in our DFT code (289 atoms): 642 s on 32 vCPUs (AMD EPYC).", "HSE06 single point with a search for lower states in our DFT code (289 atoms): 87 s on one H200.", "HSE06 relaxation of a reaction's end in our DFT code, 2 runs (290 atoms): 732 to 1,510 s each on 32 vCPUs (Intel Xeon).", "HSE06 elastic band in our DFT code (290 atoms): 13,337 s on 60 vCPUs (Intel Xeon).", "HSE06 single point with a search for lower states in our DFT code, 4 runs (288 to 290 atoms): 81 to 90 s each on one H100.", "HSE06 relaxation of a reaction's end in our DFT code (288 atoms): 29 s on one H100.", "HISS single point with a search for lower states in our DFT code, 5 runs (288 to 290 atoms): 103 to 110 s each on one H100.", "RPBE single point with a search for lower states in our DFT code, 5 runs (288 to 290 atoms): 91 to 330 s each on 32 vCPUs (AMD EPYC, Intel Xeon).", "r²SCAN+rVV10 single point with a search for lower states in our DFT code, 5 runs (288 to 290 atoms): 119 to 419 s each on 32 vCPUs (AMD EPYC, Intel Xeon).", "r²SCAN displacements of hydrogen in our DFT code, 3 runs (290 atoms): 755 to 1,437 s each on 16 vCPUs (AMD EPYC, Intel Xeon)."]}